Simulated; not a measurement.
{"series": "insertion in a surface bond, as the site's atoms change (reaction: SnCl₂(g) + H* → SnHCl₂*; crystal: Ge; face: (001)-2×1; cover of the other sites: H)", "what_changes": "the site's atoms", "about": "These values are gathered from the members' own records, and the series may have further members that aren't given here. A pair of members is compared in the methods that have both. The methods disagree on it if two put it in opposite orders, each by more than any stated margin, and it's otherwise too close to tell if one is within that margin. Signs are counted likewise. A percentage is null where the mean size is within the margin. Agreement between methods doesn't show that they're right.", "quantities": [{"quantity": "the barrier from the lowest earlier minimum on the surface to the saddle, in eV", "methods_and_checks": ["Plane-wave PAW DFT on slabs in the DFT code, with no zero-point terms. A learned potential proposed the structures, r²SCAN+rVV10 converged them, and any other method is a single point on those. This sort of step hasn't been checked against measurements. Where 17 of our saddles' energies from the gas were set against experiments, mostly for small molecules on silicon and metals, r²SCAN+rVV10 was off by 0.38 eV on average (70% of their mean size), and too low in 16. On the same structures the error was 0.30 eV (55%) in rev-vdW-DF2, 0.28 eV (51%) in RPBE. RPBE has no dispersion term, so can put a state that dispersion binds, as it does a large adsorbed molecule, far too high. The methods' agreement is therefore also counted without it. A value “on a cluster” is a hybrid's on the slab, corrected to the named method on a cluster that is cut from it, and so isn't independent of that hybrid's."], "members": [{"member": "at a surface Ge atom", "note": "Its own record lists a doubt.", "r²SCAN+rVV10": 1.45, "CCSD(T) on a cluster": 1.58, "HSE06-D3(BJ)": 1.48, "rev-vdW-DF2": 1.38, "RPBE": 1.21, "ωB97M-V on a cluster": 1.6}, {"member": "at a surface Sn atom next to Ge", "r²SCAN+rVV10": 1.22, "CCSD(T) on a cluster": 1.32, "HSE06-D3(BJ)": 1.25, "rev-vdW-DF2": 1.18, "RPBE": 0.97, "ωB97M-V on a cluster": 1.36}], "agreement": {"margin": 0.03, "all methods but CCSD(T) on a cluster and RPBE and ωB97M-V on a cluster": {"on_each_member's_sign": {"agree": 2, "disagree": 0}, "on_each_pair's_order": {"agree": 1, "disagree": 0}}, "all methods": {"on_each_member's_sign": {"agree": 2, "disagree": 0}, "on_each_pair's_order": {"agree": 1, "disagree": 0}}, "HSE06-D3(BJ) against r²SCAN+rVV10": {"on_each_member's_sign": {"agree": 2, "disagree": 0}, "on_each_pair's_order": {"agree": 1, "disagree": 0}, "mean_difference": 0.03, "mean_absolute_difference_as_percent_of_the_mean_size": 2.2, "mean_absolute_difference_in_changes_between_members_as_percent_of_their_mean_size": 0.0}, "rev-vdW-DF2 against r²SCAN+rVV10": {"on_each_member's_sign": {"agree": 2, "disagree": 0}, "on_each_pair's_order": {"agree": 1, "disagree": 0}, "mean_difference": -0.055, "mean_absolute_difference_as_percent_of_the_mean_size": 4.1, "mean_absolute_difference_in_changes_between_members_as_percent_of_their_mean_size": 13.0}, "CCSD(T) on a cluster against r²SCAN+rVV10": {"on_each_member's_sign": {"agree": 2, "disagree": 0}, "on_each_pair's_order": {"agree": 1, "disagree": 0}, "mean_difference": 0.115, "mean_absolute_difference_as_percent_of_the_mean_size": 8.6, "mean_absolute_difference_in_changes_between_members_as_percent_of_their_mean_size": 13.0}, "RPBE against r²SCAN+rVV10": {"on_each_member's_sign": {"agree": 2, "disagree": 0}, "on_each_pair's_order": {"agree": 1, "disagree": 0}, "mean_difference": -0.245, "mean_absolute_difference_as_percent_of_the_mean_size": 18.4, "mean_absolute_difference_in_changes_between_members_as_percent_of_their_mean_size": 4.3}, "ωB97M-V on a cluster against r²SCAN+rVV10": {"on_each_member's_sign": {"agree": 2, "disagree": 0}, "on_each_pair's_order": {"agree": 1, "disagree": 0}, "mean_difference": 0.145, "mean_absolute_difference_as_percent_of_the_mean_size": 10.9, "mean_absolute_difference_in_changes_between_members_as_percent_of_their_mean_size": 4.3}}}, {"quantity": "the largest rise on the whole way from the reactants to the products, any desorption included, in eV", "methods_and_checks": ["Plane-wave PAW DFT on slabs in the DFT code, with no zero-point terms. A learned potential proposed the structures, r²SCAN+rVV10 converged them, and any other method is a single point on those. This sort of step hasn't been checked against measurements. Where 17 of our saddles' energies from the gas were set against experiments, mostly for small molecules on silicon and metals, r²SCAN+rVV10 was off by 0.38 eV on average (70% of their mean size), and too low in 16. On the same structures the error was 0.30 eV (55%) in rev-vdW-DF2, 0.28 eV (51%) in RPBE. RPBE has no dispersion term, so can put a state that dispersion binds, as it does a large adsorbed molecule, far too high. The methods' agreement is therefore also counted without it. A value “on a cluster” is a hybrid's on the slab, corrected to the named method on a cluster that is cut from it, and so isn't independent of that hybrid's."], "members": [{"member": "at a surface Ge atom", "note": "Its own record lists a doubt.", "r²SCAN+rVV10": 1.45, "CCSD(T) on a cluster": 1.58, "HSE06-D3(BJ)": 1.48, "rev-vdW-DF2": 1.38, "RPBE": 1.47, "ωB97M-V on a cluster": 1.6}, {"member": "at a surface Sn atom next to Ge", "r²SCAN+rVV10": 1.22, "CCSD(T) on a cluster": 1.32, "HSE06-D3(BJ)": 1.25, "rev-vdW-DF2": 1.18, "RPBE": 1.11, "ωB97M-V on a cluster": 1.36}], "agreement": {"margin": 0.03, "all methods but CCSD(T) on a cluster and RPBE and ωB97M-V on a cluster": {"on_each_member's_sign": {"agree": 2, "disagree": 0}, "on_each_pair's_order": {"agree": 1, "disagree": 0}}, "all methods": {"on_each_member's_sign": {"agree": 2, "disagree": 0}, "on_each_pair's_order": {"agree": 1, "disagree": 0}}, "HSE06-D3(BJ) against r²SCAN+rVV10": {"on_each_member's_sign": {"agree": 2, "disagree": 0}, "on_each_pair's_order": {"agree": 1, "disagree": 0}, "mean_difference": 0.03, "mean_absolute_difference_as_percent_of_the_mean_size": 2.2, "mean_absolute_difference_in_changes_between_members_as_percent_of_their_mean_size": 0.0}, "rev-vdW-DF2 against r²SCAN+rVV10": {"on_each_member's_sign": {"agree": 2, "disagree": 0}, "on_each_pair's_order": {"agree": 1, "disagree": 0}, "mean_difference": -0.055, "mean_absolute_difference_as_percent_of_the_mean_size": 4.1, "mean_absolute_difference_in_changes_between_members_as_percent_of_their_mean_size": 13.0}, "CCSD(T) on a cluster against r²SCAN+rVV10": {"on_each_member's_sign": {"agree": 2, "disagree": 0}, "on_each_pair's_order": {"agree": 1, "disagree": 0}, "mean_difference": 0.115, "mean_absolute_difference_as_percent_of_the_mean_size": 8.6, "mean_absolute_difference_in_changes_between_members_as_percent_of_their_mean_size": 13.0}, "RPBE against r²SCAN+rVV10": {"on_each_member's_sign": {"agree": 2, "disagree": 0}, "on_each_pair's_order": {"agree": 1, "disagree": 0}, "mean_difference": -0.045, "mean_absolute_difference_as_percent_of_the_mean_size": 4.9, "mean_absolute_difference_in_changes_between_members_as_percent_of_their_mean_size": 56.5}, "ωB97M-V on a cluster against r²SCAN+rVV10": {"on_each_member's_sign": {"agree": 2, "disagree": 0}, "on_each_pair's_order": {"agree": 1, "disagree": 0}, "mean_difference": 0.145, "mean_absolute_difference_as_percent_of_the_mean_size": 10.9, "mean_absolute_difference_in_changes_between_members_as_percent_of_their_mean_size": 4.3}}}, {"quantity": "the saddle's energy from the gas, in eV", "methods_and_checks": ["Plane-wave PAW DFT on slabs in the DFT code, with no zero-point terms. A learned potential proposed the structures, r²SCAN+rVV10 converged them, and any other method is a single point on those. This sort of step hasn't been checked against measurements. Where 17 of our saddles' energies from the gas were set against experiments, mostly for small molecules on silicon and metals, r²SCAN+rVV10 was off by 0.38 eV on average (70% of their mean size), and too low in 16. On the same structures the error was 0.30 eV (55%) in rev-vdW-DF2, 0.28 eV (51%) in RPBE. RPBE has no dispersion term, so can put a state that dispersion binds, as it does a large adsorbed molecule, far too high. The methods' agreement is therefore also counted without it. A value “on a cluster” is a hybrid's on the slab, corrected to the named method on a cluster that is cut from it, and so isn't independent of that hybrid's."], "members": [{"member": "at a surface Ge atom", "note": "Its own record lists a doubt.", "r²SCAN+rVV10": 0.68, "CCSD(T) on a cluster": 0.78, "HSE06-D3(BJ)": 0.55, "rev-vdW-DF2": 0.72, "RPBE": 1.47, "ωB97M-V on a cluster": 0.79}, {"member": "at a surface Sn atom next to Ge", "r²SCAN+rVV10": 0.37, "CCSD(T) on a cluster": 0.46, "HSE06-D3(BJ)": 0.26, "rev-vdW-DF2": 0.46, "RPBE": 1.11, "ωB97M-V on a cluster": 0.5}], "agreement": {"margin": 0.03, "all methods but CCSD(T) on a cluster and RPBE and ωB97M-V on a cluster": {"on_each_member's_sign": {"agree": 2, "disagree": 0}, "on_each_pair's_order": {"agree": 1, "disagree": 0}}, "all methods": {"on_each_member's_sign": {"agree": 2, "disagree": 0}, "on_each_pair's_order": {"agree": 1, "disagree": 0}}, "HSE06-D3(BJ) against r²SCAN+rVV10": {"on_each_member's_sign": {"agree": 2, "disagree": 0}, "on_each_pair's_order": {"agree": 1, "disagree": 0}, "mean_difference": -0.12, "mean_absolute_difference_as_percent_of_the_mean_size": 22.9, "mean_absolute_difference_in_changes_between_members_as_percent_of_their_mean_size": 6.5}, "rev-vdW-DF2 against r²SCAN+rVV10": {"on_each_member's_sign": {"agree": 2, "disagree": 0}, "on_each_pair's_order": {"agree": 1, "disagree": 0}, "mean_difference": 0.065, "mean_absolute_difference_as_percent_of_the_mean_size": 12.4, "mean_absolute_difference_in_changes_between_members_as_percent_of_their_mean_size": 16.1}, "CCSD(T) on a cluster against r²SCAN+rVV10": {"on_each_member's_sign": {"agree": 2, "disagree": 0}, "on_each_pair's_order": {"agree": 1, "disagree": 0}, "mean_difference": 0.095, "mean_absolute_difference_as_percent_of_the_mean_size": 18.1, "mean_absolute_difference_in_changes_between_members_as_percent_of_their_mean_size": 3.2}, "RPBE against r²SCAN+rVV10": {"on_each_member's_sign": {"agree": 2, "disagree": 0}, "on_each_pair's_order": {"agree": 1, "disagree": 0}, "mean_difference": 0.765, "mean_absolute_difference_as_percent_of_the_mean_size": 145.7, "mean_absolute_difference_in_changes_between_members_as_percent_of_their_mean_size": 16.1}, "ωB97M-V on a cluster against r²SCAN+rVV10": {"on_each_member's_sign": {"agree": 2, "disagree": 0}, "on_each_pair's_order": {"agree": 1, "disagree": 0}, "mean_difference": 0.12, "mean_absolute_difference_as_percent_of_the_mean_size": 22.9, "mean_absolute_difference_in_changes_between_members_as_percent_of_their_mean_size": 6.5}}}, {"quantity": "the adsorption energy, in eV", "methods_and_checks": ["Plane-wave PAW DFT on slabs in the DFT code, with no zero-point terms. A learned potential proposed the structures, r²SCAN+rVV10 converged them, and any other method is a single point on those. This sort of step hasn't been checked against measurements. Where 17 of our saddles' energies from the gas were set against experiments, mostly for small molecules on silicon and metals, r²SCAN+rVV10 was off by 0.38 eV on average (70% of their mean size), and too low in 16. On the same structures the error was 0.30 eV (55%) in rev-vdW-DF2, 0.28 eV (51%) in RPBE. RPBE has no dispersion term, so can put a state that dispersion binds, as it does a large adsorbed molecule, far too high. The methods' agreement is therefore also counted without it. A value “on a cluster” is a hybrid's on the slab, corrected to the named method on a cluster that is cut from it, and so isn't independent of that hybrid's."], "members": [{"member": "at a surface Ge atom", "note": "Its own record lists a doubt.", "r²SCAN+rVV10": -0.77, "CCSD(T) on a cluster": -0.8, "HSE06-D3(BJ)": -0.93, "rev-vdW-DF2": -0.65, "RPBE": 0.26, "ωB97M-V on a cluster": -0.81}, {"member": "at a surface Sn atom next to Ge", "r²SCAN+rVV10": -0.84, "CCSD(T) on a cluster": -0.86, "HSE06-D3(BJ)": -0.99, "rev-vdW-DF2": -0.72, "RPBE": 0.15, "ωB97M-V on a cluster": -0.86}], "agreement": {"margin": 0.03, "all methods but CCSD(T) on a cluster and RPBE and ωB97M-V on a cluster": {"on_each_member's_sign": {"agree": 2, "disagree": 0}, "on_each_pair's_order": {"agree": 1, "disagree": 0}}, "all methods": {"on_each_member's_sign": {"agree": 0, "disagree": 2}, "on_each_pair's_order": {"agree": 1, "disagree": 0}}, "HSE06-D3(BJ) against r²SCAN+rVV10": {"on_each_member's_sign": {"agree": 2, "disagree": 0}, "on_each_pair's_order": {"agree": 1, "disagree": 0}, "mean_difference": -0.155, "mean_absolute_difference_as_percent_of_the_mean_size": 19.3, "mean_absolute_difference_in_changes_between_members_as_percent_of_their_mean_size": 14.3}, "rev-vdW-DF2 against r²SCAN+rVV10": {"on_each_member's_sign": {"agree": 2, "disagree": 0}, "on_each_pair's_order": {"agree": 1, "disagree": 0}, "mean_difference": 0.12, "mean_absolute_difference_as_percent_of_the_mean_size": 14.9, "mean_absolute_difference_in_changes_between_members_as_percent_of_their_mean_size": 0.0}, "CCSD(T) on a cluster against r²SCAN+rVV10": {"on_each_member's_sign": {"agree": 2, "disagree": 0}, "on_each_pair's_order": {"agree": 1, "disagree": 0}, "mean_difference": -0.025, "mean_absolute_difference_as_percent_of_the_mean_size": 3.1, "mean_absolute_difference_in_changes_between_members_as_percent_of_their_mean_size": 14.3}, "RPBE against r²SCAN+rVV10": {"on_each_member's_sign": {"agree": 0, "disagree": 2}, "on_each_pair's_order": {"agree": 1, "disagree": 0}, "mean_difference": 1.01, "mean_absolute_difference_as_percent_of_the_mean_size": 125.5, "mean_absolute_difference_in_changes_between_members_as_percent_of_their_mean_size": 57.1}, "ωB97M-V on a cluster against r²SCAN+rVV10": {"on_each_member's_sign": {"agree": 2, "disagree": 0}, "on_each_pair's_order": {"agree": 1, "disagree": 0}, "mean_difference": -0.03, "mean_absolute_difference_as_percent_of_the_mean_size": 3.7, "mean_absolute_difference_in_changes_between_members_as_percent_of_their_mean_size": 28.6}}}, {"quantity": "the reaction energy, in eV", "methods_and_checks": ["Plane-wave PAW DFT on slabs in the DFT code, with no zero-point terms. A learned potential proposed the structures, r²SCAN+rVV10 converged them, and any other method is a single point on those. This sort of step hasn't been checked against measurements. Where 17 of our saddles' energies from the gas were set against experiments, mostly for small molecules on silicon and metals, r²SCAN+rVV10 was off by 0.38 eV on average (70% of their mean size), and too low in 16. On the same structures the error was 0.30 eV (55%) in rev-vdW-DF2, 0.28 eV (51%) in RPBE. RPBE has no dispersion term, so can put a state that dispersion binds, as it does a large adsorbed molecule, far too high. The methods' agreement is therefore also counted without it. A value “on a cluster” is a hybrid's on the slab, corrected to the named method on a cluster that is cut from it, and so isn't independent of that hybrid's."], "members": [{"member": "at a surface Ge atom", "note": "Its own record lists a doubt. In RPBE another of its products lies lower.", "r²SCAN+rVV10": -0.82, "HSE06-D3(BJ)": -1.02, "rev-vdW-DF2": -0.54, "RPBE": 0.22}, {"member": "at a surface Sn atom next to Ge", "r²SCAN+rVV10": -0.87, "CCSD(T) on a cluster": -0.88, "HSE06-D3(BJ)": -1.04, "rev-vdW-DF2": -0.6, "RPBE": -0.03, "ωB97M-V on a cluster": -0.91}], "agreement": {"margin": 0.03, "all methods but RPBE and CCSD(T) on a cluster and ωB97M-V on a cluster": {"on_each_member's_sign": {"agree": 2, "disagree": 0}, "on_each_pair's_order": {"agree": 0, "disagree": 0, "too_close_to_tell": 1}}, "all methods": {"on_each_member's_sign": {"agree": 0, "disagree": 1, "too_close_to_tell": 1}, "on_each_pair's_order": {"agree": 0, "disagree": 0, "too_close_to_tell": 1}}, "HSE06-D3(BJ) against r²SCAN+rVV10": {"on_each_member's_sign": {"agree": 2, "disagree": 0}, "on_each_pair's_order": {"agree": 0, "disagree": 0, "too_close_to_tell": 1}, "mean_difference": -0.185, "mean_absolute_difference_as_percent_of_the_mean_size": 21.9, "mean_absolute_difference_in_changes_between_members_as_percent_of_their_mean_size": 60.0}, "rev-vdW-DF2 against r²SCAN+rVV10": {"on_each_member's_sign": {"agree": 2, "disagree": 0}, "on_each_pair's_order": {"agree": 1, "disagree": 0}, "mean_difference": 0.275, "mean_absolute_difference_as_percent_of_the_mean_size": 32.5, "mean_absolute_difference_in_changes_between_members_as_percent_of_their_mean_size": 20.0}, "RPBE against r²SCAN+rVV10": {"on_each_member's_sign": {"agree": 0, "disagree": 1, "too_close_to_tell": 1}, "on_each_pair's_order": {"agree": 1, "disagree": 0}, "mean_difference": 0.94, "mean_absolute_difference_as_percent_of_the_mean_size": 111.2, "mean_absolute_difference_in_changes_between_members_as_percent_of_their_mean_size": 400.0}}}]}